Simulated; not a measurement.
{"material": "amorphous SiO₂/largely crystalline HfO₂ with an oxide layer of 50% Tb and 50% W", "family": "dipole layers between amorphous silica and largely crystalline hafnia", "design": {"dopant": "W", "codopant": "Tb", "share": 50}, "added_cations_1e14_per_cm2": {"Tb": 3.63, "W": 3.63}, "method": "Learned potentials made this structure. NEP89 quenched the two films, and PET-MAD relaxed them, and then, with every mass set to 25 u, melted the middle of the stack at 5000 K, held it at 3200 K for 4.5 ps, cooled it to 1400 K in 9 ps and then to 100 K, and relaxed it. r²SCAN in our DFT code at 500 eV (PAW, Γ point, dipole correction) then relaxed it for up to 12 steps, towards 0.12 eV/Å. Atoms tagged 0 stayed where the potentials put them, and those tagged 2 moved as one body. The undoped stacks' and crystalline oxides' values were calculated beforehand in our DFT code, with the same PAW files. A threshold shift is the vacuum step of a blank, which is the same stack with a layer of HfO₂, less this stack's. The learned potential is poor for open 4f shells, so it melted Y in place of Tb, and only the DFT relaxation tells the two apart. There Tb is trivalent, with its 4f electrons held in the core, so their levels are left out of the gap.", "check_against_measurements": "This method missed its check: for six elements, differences between mean shifts were 0.32 V off, where 0.25 was allowed and predicting no change gives 0.44. That supports a large change's direction, and not its size. The other quantities are unchecked. No measured shift was compared for Tb. No measured shift was compared for W.", "limits": "There is no silicon channel, gate metal or fixed charge, and the layer was put at the interface by hand. The potentials have no explicit long-range electrostatics. PET-MAD's energies favour large dipoles more than r²SCAN's do, so it probably exaggerates differences between layers. The slab's free faces can set its gap. The melt's height is fixed by an assumed volume for each oxide, which the added thickness mostly repeats.", "note": "This is one small glass. Its step scatters from glass to glass by 0.6 to 1.2 V, depending on the layer, so only the mean of many is a prediction. A state's shares are as our DFT code divides it among the atoms, and another division would give other shares.", "caution": "Some of these results are doubtful; see the notes after them.", "zero_of_the_shifts": "The blank only adds HfO₂ to HfO₂, which should shift nothing, yet its vacuum step lies 0.26 ± 0.05 V from that of the stack with no layer, for an unknown cause. So the zero of these shifts is unsure by about that much, and those from the blank were mostly more negative than the measured ones. This layer's mean shift is negative from the blank and positive from the stack with no layer, so the calculation doesn't show which way it moves a threshold.", "threshold_shift_of_all_cells_V": {"mean": -0.208, "standard_error": 0.063, "cells": 125, "mean_from_the_stack_with_no_layer": 0.048}, "r2SCAN": {"vacuum_step_hafnia_less_silica_eV": -1.546, "slab_gap_eV": 2.683, "highest_filled_state_shares": {"Si": 0.03, "O": 0.94, "Hf": 0.01, "Tb": 0.01, "W": 0.02}, "lowest_empty_state_shares": {"Si": 0.02, "O": 0.38, "Hf": 0.02, "Tb": 0.0, "W": 0.57}, "threshold_shift_V": -0.758, "largest_force_left_eV_per_angstrom": 0.654, "dopants": {"Tb": {"effective_coordination_number": 4.97, "oxygen_bond_angstrom": 2.226, "share_of_its_oxygens_on_Si": 0.33, "share_of_its_oxygens_on_Hf": 0.44}, "W": {"effective_coordination_number": 4.77, "oxygen_bond_angstrom": 1.844, "share_of_its_oxygens_on_Si": 0.25, "share_of_its_oxygens_on_Hf": 0.45}}, "Si_O_Si_bridges": 41, "oxygens_on_one_Si": 14, "O_O_bonds": 0}, "structure_from_the_learned_potentials": {"cell_angstrom": [10.5, 10.5, 30.0], "elements": "Si O Si Si Si O O Si O O Si O O O O O Si O Si O O O O Si O Si Si O O O O Si O O O Si Si Si O O O Si Si Si Si O Si O O O O O O Si O O Si O O O O O O O O O Si O O Si O O Hf Hf O O O O Hf O Hf O O O O O O O Hf O O O O Hf Hf O O O Hf Hf O O Hf Hf O O O Hf O O O O O O O Hf Hf O Hf O O O O O O O O Hf O Hf O Hf Hf O O Hf O Hf O Hf O Hf Hf O Tb Tb W O O O O O Tb O O O O O W O O O O O W O O O W Tb", "tags": "00010100000110000111010101100011010000111011011010101100001101001110101121222121112211121121222212212221221122112221221111221112121121122122111111111111111111111111111111", "positions_angstrom": [[4.517, 4.554, 6.162], [3.075, 4.313, 6.855], [4.161, 9.939, 6.179], [5.87, 7.953, 15.847], [8.043, 7.101, 6.245], [4.11, 0.473, 10.23], [4.951, 3.144, 5.506], [3.866, 0.668, 8.66], [1.1, 3.578, 8.522], [8.564, 9.489, 8.611], [5.426, 1.963, 6.523], [5.458, 7.506, 14.368], [7.266, 9.583, 11.392], [9.339, 2.092, 8.25], [1.422, 2.11, 6.415], [8.844, 5.83, 5.648], [1.598, 0.598, 6.996], [5.346, 9.426, 15.972], [3.721, 0.436, 11.815], [7.53, 7.877, 16.103], [9.036, 8.365, 6.307], [5.663, 3.926, 11.522], [6.899, 2.22, 7.088], [0.884, 6.218, 11.696], [2.257, 0.732, 8.474], [6.274, 5.348, 11.005], [9.444, 5.05, 11.04], [7.51, 6.721, 7.742], [4.508, 1.939, 7.876], [8.569, 0.456, 6.353], [2.194, 5.372, 12.151], [2.668, 5.329, 13.698], [5.689, 4.797, 7.269], [1.479, 1.855, 15.244], [2.621, 10.382, 5.96], [6.006, 6.187, 8.041], [9.541, 4.578, 6.364], [8.461, 1.982, 6.869], [5.872, 6.436, 12.109], [5.72, 5.884, 9.593], [0.129, 5.937, 10.254], [9.264, 9.726, 7.143], [5.392, 2.638, 12.493], [1.548, 3.325, 15.809], [1.624, 3.633, 6.969], [2.31, 10.251, 12.161], [1.053, 9.244, 12.406], [5.227, 0.574, 5.708], [7.888, 5.308, 10.887], [0.638, 4.596, 6.105], [5.694, 2.782, 14.081], [5.017, 7.252, 7.32], [10.288, 9.769, 11.643], [5.63, 6.086, 13.66], [9.304, 4.631, 7.997], [4.519, 5.859, 5.171], [5.155, 7.275, 5.694], [0.322, 10.137, 7.188], [10.085, 5.49, 12.487], [4.847, 10.027, 12.575], [6.736, 7.377, 5.31], [2.189, 6.703, 14.486], [4.384, 8.617, 5.273], [4.37, 9.854, 7.819], [1.926, 4.212, 14.517], [9.678, 3.523, 10.452], [6.404, 10.414, 12.406], [8.979, 3.137, 5.847], [0.16, 3.917, 16.454], [10.008, 3.449, 8.882], [6.429, 1.498, 11.904], [9.168, 1.565, 12.432], [3.658, 3.016, 23.309], [8.815, 4.802, 20.93], [8.901, 1.605, 22.823], [3.66, 1.643, 24.783], [1.91, 4.134, 23.007], [0.085, 3.486, 21.275], [0.159, 3.019, 23.304], [8.487, 1.257, 19.797], [5.477, 9.195, 20.211], [9.855, 0.394, 14.906], [5.406, 1.605, 22.823], [3.655, 6.903, 24.754], [3.703, 4.466, 21.187], [7.011, 3.554, 21.206], [0.229, 0.651, 20.849], [1.913, 9.39, 22.995], [5.503, 5.298, 20.91], [7.645, 5.04, 16.879], [7.158, 4.464, 24.827], [10.415, 5.936, 20.566], [3.654, 4.461, 24.829], [0.161, 8.273, 23.275], [5.406, 5.612, 24.393], [8.906, 4.13, 23.012], [10.081, 8.879, 16.501], [3.664, 9.699, 24.813], [8.911, 0.349, 24.401], [9.614, 5.53, 16.66], [5.406, 4.131, 23.017], [0.16, 4.464, 24.822], [7.161, 8.27, 23.279], [1.923, 9.925, 20.707], [0.157, 6.903, 24.747], [5.404, 6.858, 22.801], [3.676, 8.952, 21.211], [6.751, 3.638, 15.58], [5.415, 9.388, 22.998], [1.91, 6.863, 22.797], [6.525, 2.452, 17.256], [4.402, 9.32, 18.577], [7.155, 1.645, 24.784], [0.162, 9.701, 24.813], [0.16, 1.644, 24.774], [8.974, 10.05, 20.828], [3.662, 8.271, 23.277], [7.155, 6.904, 24.755], [10.311, 2.234, 19.617], [5.132, 6.981, 19.788], [7.465, 6.139, 20.444], [0.146, 8.596, 21.145], [8.902, 6.86, 22.798], [7.165, 9.7, 24.818], [4.533, 2.598, 18.915], [6.031, 0.616, 19.607], [0.784, 1.493, 18.08], [1.91, 5.612, 24.386], [5.977, 4.589, 19.07], [7.155, 3.017, 23.31], [1.675, 3.498, 19.396], [6.852, 6.326, 18.39], [8.908, 5.611, 24.388], [1.661, 8.948, 19.003], [2.675, 3.488, 16.997], [5.413, 0.349, 24.402], [1.914, 1.607, 22.821], [6.813, 2.539, 19.294], [8.91, 9.388, 22.996], [1.913, 0.349, 24.399], [7.283, 8.952, 21.203], [0.275, 7.462, 19.28], [1.773, 4.903, 20.809], [9.014, 6.776, 18.219], [8.823, 0.071, 10.414], [1.18, 0.182, 16.412], [8.408, 8.975, 17.395], [9.992, 6.617, 15.066], [0.877, 8.981, 14.06], [2.722, 1.055, 19.935], [5.312, 6.877, 16.985], [8.816, 3.7, 19.239], [3.374, 7.548, 18.131], [6.769, 5.239, 14.375], [3.891, 1.993, 12.302], [8.394, 2.789, 14.923], [4.25, 5.228, 13.809], [6.976, 8.475, 18.545], [0.982, 7.69, 15.45], [9.409, 9.201, 19.031], [1.35, 7.733, 11.88], [3.205, 0.928, 17.23], [0.89, 6.694, 17.198], [2.133, 6.429, 19.593], [2.878, 2.242, 18.475], [7.204, 0.024, 13.882], [2.284, 8.643, 16.337], [7.855, 0.06, 17.004], [8.624, 1.208, 14.034], [5.363, 0.406, 17.402]]}, "structure_after_r2SCAN": {"cell_angstrom": [10.5, 10.5, 30.0], "elements": "Si O Si Si Si O O Si O O Si O O O O O Si O Si O O O O Si O Si Si O O O O Si O O O Si Si Si O O O Si Si Si Si O Si O O O O O O Si O O Si O O O O O O O O O Si O O Si O O Hf Hf O O O O Hf O Hf O O O O O O O Hf O O O O Hf Hf O O O Hf Hf O O Hf Hf O O O Hf O O O O O O O Hf Hf O Hf O O O O O O O O Hf O Hf O Hf Hf O O Hf O Hf O Hf O Hf Hf O Tb Tb W O O O O O Tb O O O O O W O O O O O W O O O W Tb", "tags": "00010100000110000111010101100011010000111011011010101100001101001110101121222121112211121121222212212221221122112221221111221112121121122122111111111111111111111111111111", "positions_angstrom": [[4.517, 4.554, 6.162], [3.075, 4.313, 6.855], [4.161, 9.939, 6.179], [5.953, 8.662, 15.669], [8.043, 7.101, 6.245], [4.15, 0.627, 10.238], [4.951, 3.144, 5.506], [3.866, 0.668, 8.66], [1.1, 3.578, 8.522], [8.564, 9.489, 8.611], [5.426, 1.963, 6.523], [5.78, 8.186, 14.155], [7.275, 10.138, 11.338], [9.339, 2.092, 8.25], [1.422, 2.11, 6.415], [8.844, 5.83, 5.648], [1.598, 0.598, 6.996], [5.342, 10.102, 15.792], [3.817, 0.684, 11.839], [7.58, 8.582, 16.052], [9.036, 8.365, 6.307], [5.626, 4.28, 11.729], [6.899, 2.22, 7.088], [0.866, 6.5, 11.58], [2.257, 0.732, 8.474], [6.314, 5.578, 11.04], [9.487, 5.187, 10.992], [7.51, 6.721, 7.742], [4.508, 1.939, 7.876], [8.569, 0.456, 6.353], [2.282, 5.851, 12.02], [2.726, 5.93, 13.578], [5.689, 4.797, 7.269], [1.6, 2.4, 15.206], [2.621, 10.382, 5.96], [6.006, 6.187, 8.041], [9.541, 4.578, 6.364], [8.461, 1.982, 6.869], [6.007, 6.876, 11.932], [5.723, 5.904, 9.586], [0.11, 6.111, 10.16], [9.264, 9.726, 7.143], [5.335, 3.024, 12.732], [1.646, 3.913, 15.627], [1.624, 3.633, 6.969], [2.45, 10.429, 12.213], [1.058, 9.594, 12.263], [5.227, 0.574, 5.708], [7.916, 5.403, 10.903], [0.638, 4.596, 6.105], [5.449, 3.358, 14.316], [5.017, 7.252, 7.32], [10.514, 10.277, 11.329], [5.752, 6.73, 13.509], [9.304, 4.631, 7.997], [4.519, 5.859, 5.171], [5.155, 7.275, 5.694], [0.322, 10.137, 7.188], [10.16, 5.668, 12.413], [4.983, 10.384, 12.63], [6.736, 7.377, 5.31], [2.011, 7.18, 14.369], [4.384, 8.617, 5.273], [4.37, 9.854, 7.819], [2.194, 4.662, 14.315], [9.703, 3.637, 10.437], [6.528, 10.812, 12.532], [8.979, 3.137, 5.847], [0.246, 4.565, 16.177], [10.008, 3.449, 8.882], [6.536, 1.96, 12.389], [9.303, 1.861, 12.403], [3.754, 4.1, 23.195], [8.937, 5.77, 20.769], [8.997, 2.689, 22.71], [3.756, 2.727, 24.669], [2.006, 5.218, 22.893], [0.182, 4.451, 21.16], [0.255, 4.103, 23.19], [8.572, 2.276, 19.671], [5.538, 9.981, 20.063], [9.97, 1.074, 14.968], [5.502, 2.689, 22.709], [3.751, 7.987, 24.64], [3.797, 5.324, 21.088], [7.175, 4.475, 21.062], [0.295, 1.589, 20.756], [2.009, 10.474, 22.881], [5.591, 6.201, 20.784], [7.731, 5.753, 16.78], [7.254, 5.548, 24.714], [10.532, 6.923, 20.534], [3.75, 5.545, 24.715], [0.257, 9.358, 23.161], [5.502, 6.696, 24.279], [9.002, 5.215, 22.898], [10.128, 9.519, 16.438], [3.76, 10.784, 24.699], [9.007, 1.433, 24.287], [9.737, 6.042, 16.915], [5.502, 5.215, 22.903], [0.256, 5.548, 24.708], [7.257, 9.354, 23.165], [1.984, 10.811, 20.574], [0.253, 7.987, 24.633], [5.5, 7.942, 22.687], [3.747, 9.867, 21.079], [6.832, 4.3, 15.498], [5.511, 10.472, 22.884], [2.006, 7.947, 22.683], [6.64, 3.2, 17.239], [4.463, 10.12, 18.442], [7.251, 2.73, 24.67], [0.258, 10.785, 24.699], [0.256, 2.729, 24.66], [9.051, 11.007, 20.685], [3.758, 9.355, 23.163], [7.251, 7.988, 24.642], [10.447, 3.169, 19.526], [5.171, 7.81, 19.644], [7.52, 7.029, 20.32], [0.224, 9.577, 21.023], [8.998, 7.944, 22.684], [7.261, 10.784, 24.704], [4.59, 3.456, 18.858], [6.09, 1.41, 19.465], [0.899, 2.366, 18.02], [2.006, 6.696, 24.272], [6.054, 5.421, 18.975], [7.251, 4.101, 23.196], [1.788, 4.423, 19.266], [6.906, 7.108, 18.208], [9.004, 6.695, 24.274], [1.694, 9.876, 18.815], [2.734, 4.211, 16.838], [5.509, 1.433, 24.288], [2.01, 2.691, 22.708], [6.758, 3.311, 19.238], [9.006, 10.472, 22.882], [2.009, 1.433, 24.285], [7.367, 9.913, 21.077], [0.344, 8.351, 19.144], [1.883, 5.826, 20.682], [9.03, 7.635, 18.156], [8.868, 0.352, 10.225], [1.258, 0.808, 16.504], [8.447, 9.714, 17.301], [9.945, 7.162, 15.226], [0.641, 9.413, 13.872], [2.753, 1.956, 19.862], [5.362, 7.604, 16.808], [9.229, 4.843, 18.97], [3.42, 8.34, 17.938], [6.825, 5.793, 14.212], [3.952, 2.248, 12.314], [8.278, 3.278, 14.698], [4.283, 6.103, 13.748], [7.002, 9.281, 18.434], [0.88, 8.262, 15.341], [9.446, 10.117, 18.9], [1.147, 8.056, 11.764], [3.294, 1.694, 17.211], [0.934, 7.346, 17.256], [2.238, 7.384, 19.547], [2.949, 3.086, 18.36], [7.451, 0.24, 13.918], [2.26, 9.221, 16.137], [7.883, 0.774, 16.798], [8.687, 1.643, 13.991], [5.437, 1.152, 17.203]]}, "notes_on_the_results": {"known_limit": "Where our DFT code holds a lanthanide's 4f shell in the core, it uses pslibrary's PAW files with an added f projector. That projector was set by agreement with VASP, so a repeat in VASP isn't wholly independent. "}, "run_times": ["melt and quench of 2 cells with the learned potential PET-MAD, 64 runs (170 atoms): 2,822 to 5,839 s each on 4 vCPUs (AMD EPYC, Intel Xeon).", "r²SCAN relaxation in our DFT code, 128 runs (170 atoms): 163 to 1,241 s each on 16 vCPUs (AMD EPYC, Intel Xeon).", "HSE06 single point in our DFT code, 3 runs (170 atoms): 606 to 1,069 s each on 16 vCPUs (AMD EPYC, Intel Xeon)."]}